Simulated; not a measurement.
{"formula": "Sc8P3NS3", "space_group": "R-3m", "property": "orbital make-up of the electronic states", "method": {"name": "r²SCAN, with Löwdin's projections of the states", "program": "our DFT code", "known_error": "In our tests on 61 crystals, our DFT code and VASP agreed within 0.05 eV on a centre and 1 point on a share nine times in ten, but another choice of orbitals often changes a share by 10 to 60% of itself, and typically moves a centre by 0.1 eV, or by 0.3 for an early metal's d and 0.7 for a metal's p."}, "notes": ["Our DFT code projects the states on free atoms' orbitals, made orthogonal by Löwdin's method, and our own script averages over energy, so counts and shares are approximate.", "A shell's centre is the mean energy of the middle 80% of its filled states, over all its element's atoms, and its marks are the means around their 10% and 90% points. Its count includes its share of the bonds, so a formally empty shell has one too.", "What a shell has below the lowest energy that is counted, as in the 2s bands of N, O and F, is left out, so its count can be short.", "Energies are from the Fermi level, and states are counted down to −12 eV. A shell may have gaps between its marks, so its centre is a mean and needn't be a level. Weight in a distant band can pull a mark far out, and the centre too.", "Densities of states are of both spins, and are converged to about 5%, except beside narrow peaks and in dips. Those at the Fermi level are averaged over about 0.1 eV, so beside a steep edge they take in its tail.", "The rest of the states lies in shells that aren't named, such as most elements' outer s, or in no orbital, as between the atoms. Most metals' empty p shells aren't projected on, so their neighbours' counts and shares take in part of that weight.", "The d shell of Sc is wide enough to take in part of the neighbours' states, so its weight in the filled states and at the Fermi level can be too high."], "structure": {"cell": {"a": 7.306, "c": 17.952}, "sites": [["Sc", "6c", 0, 0, 0.2468], ["Sc", "18h", 0.1504, 0.8496, 0.5735], ["P", "9d", 0.5, 0, 0.5], ["N", "3b", 0, 0, 0.5], ["S", "9e", 0.5, 0, 0]], "relaxed_in": "r²SCAN", "starting_structure": "a calculated one from the Alexandria database"}, "values": {"filled_shells": {"Sc 3d": {"electrons_per_atom": 1.8, "centre_eV": -2.9, "lower_mark_eV": -6.6, "upper_mark_eV": -0.2}, "P 3p": {"electrons_per_atom": 4.1, "centre_eV": -3.44, "lower_mark_eV": -5.1, "upper_mark_eV": -2.4}, "N 2p": {"electrons_per_atom": 4.3, "centre_eV": -4.15, "lower_mark_eV": -5.1, "upper_mark_eV": -3.5}, "S 3p": {"electrons_per_atom": 4.8, "centre_eV": -5.24, "lower_mark_eV": -6.3, "upper_mark_eV": -3.7}}, "states_at_the_fermi_level_per_eV_per_atom": 0.52, "mean_states_per_eV_per_atom_in_ranges_from_the_fermi_level": {"−1.5 to 0 eV": 0.27, "−0.3 to 0 eV": 0.53, "0 to 0.3 eV": 0.43, "0 to 1.5 eV": 0.59}, "shares_at_the_fermi_level_percent": {"Sc 3d": 84, "P 3p": 3, "S 3p": 3, "the rest": 9}, "states_at_the_fermi_level_per_eV_per_atom_of_its_element": {"Sc 3d": 0.83, "P 3p": 0.086, "N 2p": 0.025, "S 3p": 0.067}}, "ground_state": {"method": "r²SCAN", "program": "our DFT code", "energy_above_hull_meV_per_atom": 80, "magnetic_order": "none"}, "notes_on_the_results": {"notes": ["Within 1.5 eV of the Fermi level the density of states, per eV and atom and averaged over about 0.1 eV, is highest (0.90) at +1.35 eV. Unaveraged, it is under 0.002, as in a gap or a very light band, from about −1.72 to −1.37 eV."]}, "run_times": {"this_property": ["Our DFT code, r²SCAN single point with density of states (15 atoms, 6×6×6 k-mesh, 11×11×11 k-mesh for the density of states): 29 s on 16 vCPUs (Intel Xeon)."]}}